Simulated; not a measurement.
{"fragment": "cyclo[CCCHCHCH]", "formula": "C5H3", "face": "RhAl(110)", "about": "Part of a network of reactions for the thermal atomic layer deposition of RhAl on itself. The slab was cut from the crystal at rev-vdW-DF2's lattice (a = 2.990 Å), and is 6.4 Å thick, with its lowest 50% of atoms held and Al and Rh outermost. In rev-vdW-DF2 it had the lowest surface energy of 8 endings of 5 low-index faces that aren't polar, each in its smallest cell, at chemical potentials midway between those of the film's equilibria with its two neighbouring solids. In rev-vdW-DF2's tests of this slab with Cl, CO and an adatom, a finer k-mesh than the energies' moved an energy of adsorption by up to 0.04 eV (2.3%), a wider cell (where the site was the same) by 0.009 eV (0.5%), and more held layers by 0.06 eV (3.7%), where the percentages are of those energies' mean size.", "method": "Plane-wave PAW DFT. rev-vdW-DF2 made the structures and vibrations, from starts that learned potentials proposed, and r²SCAN+rVV10, optB88-vdW and RPBE are single points on those structures. optB88-vdW is close kin to rev-vdW-DF2, so their agreement shows little, and RPBE has no dispersion, so it binds large fragments too weakly. A star marks what is adsorbed. Each fragment is alone in its cell on a clean face, where a film that grows is crowded and rough. Energies are electronic, with no zero-point energy unless they say so. The slab is Al32Rh32, with its lowest 32 atoms held, in a cell of 1.01 nm² by 25 Å, with a dipole correction. Its k-mesh is 2×2 shifted for structures and 3×3 for energies, which are extrapolated from a Gaussian smearing of 0.2 eV. Each energy had a search for lower electronic states. rev-vdW-DF2's also tested for a magnet, and the other methods have spin only where it found one. Free molecules and solids were relaxed in rev-vdW-DF2 too, in cells and meshes of their own, and each method has one cutoff for them and the slab. Atoms count as bonded within 1.22 times the sum of their covalent radii plus 0.1 Å, and hollows of different stacking aren't told apart. Wavenumbers are with the slab held still, so by the reduced mass the stretch of a bond to one of its atoms is too low, by up to about half where that atom is much the lighter.", "search": "The learned potential PET-MAD relaxed 112 starts, which were made by docking it at random sites. It then tried 96 changes to the lowest. Another learned potential relaxed 144 more starts. DFT relaxed 3 of the proposed structures.", "known_errors": ["Against 9 binding energies of H, O and small molecules on Ru, Rh and Ir, derived from measurements, the mean absolute error was 0.33 eV (29% of the mean size) in rev-vdW-DF2, 0.49 (43%) in r²SCAN+rVV10, 0.33 (29%) in optB88-vdW and 0.29 (25%) in RPBE. In rev-vdW-DF2, all of them were too strong. RPBE's error is mostly that of NH₃ and two alkanes, which it binds too weakly or not at all. In rev-vdW-DF2, 7 differences between them of over 0.2 eV (0.61 on average) were 25% off, and 100% had the right sign. So rev-vdW-DF2 missed our pass mark (0.2 eV and 25%, with differences under 50% off and 85% right in sign). Trends between faces are barely tested. No measured case had a halogen, a precursor or a large ligand, or was on Mo or a compound.", "A random 75 early fragments were searched again, about three times as hard and from another seed. In rev-vdW-DF2 that found a state over 0.1 eV lower (3% of a mean formation energy) in 6 of them, by at most 0.8 eV. The larger ones among them had had about 50 to 65 starts on PET-MAD, where later ones have 112."], "formation_energy_eV": {"reaction": "5 CH4(g) → cyclo[CCCHCHCH]* + 8.5 H2(g)", "rev-vdW-DF2": 6.17, "r²SCAN+rVV10": 6.88, "optB88-vdW": 6.17, "RPBE": 7.54, "range": "1.37 eV, 20% of their mean size (0.71 eV without RPBE)", "signs": "agree"}, "in_rev-vdW-DF2": {"bonded": "C to 2 Al and 1 Rh (×2)", "bonds_to_the_slab_Å": {"C1–Rh(s)": [2.12], "C1–Al(s)": [2.15, 2.23], "C2–Rh(s)": [2.12], "C2–Al(s)": [2.15, 2.23]}, "own_bonds_Å": {"C1–C2": 1.52, "C2–C3": 1.43, "C3–H4": 1.09, "C3–C5": 1.4, "C5–H6": 1.09, "C1–C7": 1.43, "C5–C7": 1.4, "C7–H8": 1.09}, "bader_charge_e": -1.46, "bader_charges_e": {"C1": -0.74, "C2": -0.74, "C3": -0.03, "H4": 0.04, "C5": -0.03, "H6": 0.04, "C7": -0.03, "H8": 0.04}, "work_function_eV": {"clean": 5.05, "with_it": 4.82}, "d_band_centre_of_the_bonded_atoms_when_clean_eV": -1.61, "largest_move_of_a_slab_atom_Å": 0.06, "wavenumbers_cm-1": "56 73 144 268 278 293 552 577 717 779 791 814 891 918 1047 1073 1107 1175 1264 1395 1406 3109 3127 3135", "poses_and_their_eV_above_it_on_the_structures_mesh": [["C to 2 Al and 1 Rh (×2)", 0.0], ["C to 1 Al and 2 Rh; C to 1 Al and 1 Rh", 0.77], ["C to 1 Al and 1 Rh (×2); C to 1 Rh (×2)", 0.86]], "structure_Å": "C1 0.00 0.00 1.39; C2 1.31 -0.78 1.39; C3 1.64 -0.97 2.76; H4 2.52 -1.50 3.11; C5 0.65 -0.39 3.57; H6 0.65 -0.39 4.66; C7 -0.33 0.20 2.76; H8 -1.21 0.73 3.11; Al(s) -0.23 -1.65 0.03; Al(s) 1.53 0.88 0.03; Rh(s) -1.12 0.86 -0.19; Rh(s) 2.43 -1.64 -0.19"}, "run_times": ["a search for a fragment's poses with the learned potential PET-MAD (72 atoms): 448 s on 16 vCPUs (Intel Xeon).", "relaxations with a learned potential, and not DFT (72 atoms): 21 s on one shared H100.", "rev-vdW-DF2 relaxation of a slab, 4 runs (64 to 72 atoms): 21 to 89 s each on 16 vCPUs (AMD EPYC).", "rev-vdW-DF2 single point on a slab, with a search for lower electronic states, 3 runs (64 to 72 atoms): 12 to 350 s each on 16 vCPUs (AMD EPYC).", "r²SCAN+rVV10 single point on a slab, with a search for lower electronic states, 2 runs (64 to 72 atoms): 72 to 149 s each on 16 vCPUs (AMD EPYC, Intel Xeon).", "optB88-vdW single point on a slab, with a search for lower electronic states, 2 runs (64 to 72 atoms): 21 to 45 s each on 16 vCPUs (AMD EPYC, Intel Xeon).", "RPBE single point on a slab, with a search for lower electronic states, 2 runs (64 to 72 atoms): 18 to 56 s each on 16 vCPUs (AMD EPYC).", "rev-vdW-DF2 force constants of an adsorbate by finite differences in the DFT code, 2 runs (72 atoms): 245 to 333 s each on 16 vCPUs (AMD EPYC, Intel Xeon)."]}